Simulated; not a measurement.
{"conductor": "Ru2Al3 (Os2Al3 type)", "space_group": "I4/mmm (139)", "shape": "a free-standing (101) film with both faces ending in Al that, as cut, lies 0.58 Å above the next layer, of Al", "atoms_in_the_bare_cut's_repeat": "Al19Ru12", "nominal_thickness_nm_at_r²SCAN's_lattice": 1.86, "series": ["The (101) films of Ru2Al3 (Os2Al3 type) with both faces ending in Al that, as cut, lies 0.58 Å above the next layer, of Al", "Conductors' bare films of about 1.8 nm in thickness"], "about": "The ballistic conductance counts the channels that are open along the current, with the atoms at rest. It's the most that this perfect periodic structure could pass, with ideal contacts, and isn't a resistivity: a real line conducts far less once it's longer than a mean free path, and roughness can scatter its surface's states most.", "method": "Plane-wave PAW DFT in VASP, in r²SCAN, PBEsol, RPBE and PBEsol+SOC, at 450 eV, with the datasets Al and Ru_pv, about 15 Å of vacuum and no dipole correction. The structure is r²SCAN's, and in PBEsol and RPBE it's scaled evenly to that method's own bulk volume, without being relaxed again. PBEsol+SOC adds spin–orbit coupling to PBEsol's converged potential, without further self-consistency. The self-consistent run, which gives the work function, has a Gaussian smearing of 0.06 eV, and k-points that span 60 Å or more. In its fixed potential we took the bands and their slopes at 120 k-points in r²SCAN. Our own script then continued each level linearly across its cell of that mesh, found the chemical potential at 300 K, and averaged the number of open channels over the electrons' energies. The bulk's values are calculated likewise, along the same direction. The nominal thickness is that of a layer that holds the conductor's atoms at the bulk's mean volume for an atom. The excess energy is at 0 K, over as much of the bulk crystal as its atoms make, with the rest as Al metal. That is a lower bound, as the conductor may form a richer compound before it can stand beside that element. 1 fΩ m² is 10⁻¹⁵ Ω m², and one quantum is 77.5 µS.", "structure_found_by": "It's a flat cut through the crystal. It keeps r²SCAN's bulk lattice along its plane, in the shortest repeat. PBEsol relaxed all its atoms, both as cut and from a shaken start with no symmetry. The shaken one ended no lower, to within 9 meV, so r²SCAN then relaxed the other. Longer repeats and other packings weren't searched, so it needn't be the lowest form, and a real film might reconstruct or break up. r²SCAN's relaxation has 0.1 eV of smearing, and k-points that span 40 Å or more. With those it also tried a start with parallel moments and one with mixed signs. No moment of 0.1 μB stayed that lowers the cell by 3 meV, so the final runs start with no spin.", "tests": "Our sums gave free electrons' exact conductance within 1% in one, two and three dimensions, but they can miscount at a node or a small gap, usually upwards, unless the mesh there is very fine. Several metals' bulk conductances are within about 1% of those that a second code, our DFT code, gave by another method, and CoSi's and CuAl2's within 3%. A finer mesh moved most tested bulks' by at most about 1%. In seven films, of Cu, Ru, Mo, NiAl, MoP, CoSi and NbAs, a cutoff of 600 eV, 5 Å more vacuum, denser k-points or a finer mesh for the bands moved r²SCAN's conductance by at most 1.1%, its excess energy by 0.4% and its work function by 0.03 eV (0.7%). ", "lab_check": "The conductance hasn't been checked against measurements. The work functions missed our check, on 24 clean faces of ten elements, in films of 1.5 nm or more, against Derry, Kern and Worth's recommended values (as arXiv:1902.07811 quotes them). On average r²SCAN's were 0.28 eV (5.9%) off, PBEsol's 0.20 eV (4.2%) and RPBE's 0.41 eV (8.7%), mostly too low, where our mark was 5%. Their changes between faces were 38 to 43% off, against a mark of 35%, though about 89% had the right sign.", "results": {"r²SCAN": {"ballistic_conductance_along": {"[010]": {"in_quanta_of_2e2_over_h_per_nm_of_width": 12.5, "per_area_of_the_cross_section_per_fOhm_m2": 0.52, "the_bulk's_per_fOhm_m2": 0.488, "over_the_bulk's": 1.07, "quanta_with_the_chemical_potential_shifted_by_eV": {"-0.2": 13.7, "-0.1": 13.9, "+0.1": 11.3, "+0.2": 9.85}, "conductivity_over_the_bulk's_if_all_states_had_one_lifetime": 0.754}, "[1-1-1]": {"in_quanta_of_2e2_over_h_per_nm_of_width": 6.38, "per_area_of_the_cross_section_per_fOhm_m2": 0.265, "the_bulk's_per_fOhm_m2": 0.327, "over_the_bulk's": 0.811, "quanta_with_the_chemical_potential_shifted_by_eV": {"-0.2": 6.45, "-0.1": 6.78, "+0.1": 6.16, "+0.2": 4.86}, "conductivity_over_the_bulk's_if_all_states_had_one_lifetime": 0.547}}, "density_of_states_at_the_chemical_potential_per_eV_and_atom_of_the_conductor": 0.308, "the_bulk's_density_of_states": 0.234, "work_function_eV": 4.04, "excess_energy_eV_per_atom": 0.165, "excess_energy_per_nominal_surface_J_m2": 1.82}, "PBEsol": {"lengths_scaled_by": 0.9988, "ballistic_conductance_along": {"[010]": {"in_quanta_of_2e2_over_h_per_nm_of_width": 12.6, "per_area_of_the_cross_section_per_fOhm_m2": 0.525, "the_bulk's_per_fOhm_m2": 0.493, "over_the_bulk's": 1.07, "quanta_with_the_chemical_potential_shifted_by_eV": {"-0.2": 12.0, "-0.1": 14.6, "+0.1": 11.2, "+0.2": 9.75}, "conductivity_over_the_bulk's_if_all_states_had_one_lifetime": 0.721}, "[1-1-1]": {"in_quanta_of_2e2_over_h_per_nm_of_width": 6.5, "per_area_of_the_cross_section_per_fOhm_m2": 0.271, "the_bulk's_per_fOhm_m2": 0.331, "over_the_bulk's": 0.816, "quanta_with_the_chemical_potential_shifted_by_eV": {"-0.2": 6.1, "-0.1": 7.24, "+0.1": 5.97, "+0.2": 5.05}, "conductivity_over_the_bulk's_if_all_states_had_one_lifetime": 0.541}}, "density_of_states_at_the_chemical_potential_per_eV_and_atom_of_the_conductor": 0.377, "the_bulk's_density_of_states": 0.255, "work_function_eV": 4.04, "excess_energy_eV_per_atom": 0.169, "excess_energy_per_nominal_surface_J_m2": 1.87}, "RPBE": {"lengths_scaled_by": 1.0128, "ballistic_conductance_along": {"[010]": {"in_quanta_of_2e2_over_h_per_nm_of_width": 12.3, "per_area_of_the_cross_section_per_fOhm_m2": 0.505, "the_bulk's_per_fOhm_m2": 0.478, "over_the_bulk's": 1.06, "quanta_with_the_chemical_potential_shifted_by_eV": {"-0.2": 11.9, "-0.1": 14.3, "+0.1": 10.9, "+0.2": 9.54}, "conductivity_over_the_bulk's_if_all_states_had_one_lifetime": 0.729}, "[1-1-1]": {"in_quanta_of_2e2_over_h_per_nm_of_width": 6.36, "per_area_of_the_cross_section_per_fOhm_m2": 0.261, "the_bulk's_per_fOhm_m2": 0.322, "over_the_bulk's": 0.811, "quanta_with_the_chemical_potential_shifted_by_eV": {"-0.2": 5.96, "-0.1": 7.07, "+0.1": 5.87, "+0.2": 4.89}, "conductivity_over_the_bulk's_if_all_states_had_one_lifetime": 0.544}}, "density_of_states_at_the_chemical_potential_per_eV_and_atom_of_the_conductor": 0.371, "the_bulk's_density_of_states": 0.265, "work_function_eV": 3.92, "excess_energy_eV_per_atom": 0.143, "excess_energy_per_nominal_surface_J_m2": 1.54}, "PBEsol+SOC": {"lengths_scaled_by": 0.9988, "ballistic_conductance_along": {"[010]": {"in_quanta_of_2e2_over_h_per_nm_of_width": 12.5, "per_area_of_the_cross_section_per_fOhm_m2": 0.52, "the_bulk's_per_fOhm_m2": 0.491, "over_the_bulk's": 1.06, "quanta_with_the_chemical_potential_shifted_by_eV": {"-0.2": 12.0, "-0.1": 14.4, "+0.1": 11.2, "+0.2": 9.67}, "conductivity_over_the_bulk's_if_all_states_had_one_lifetime": 0.716}, "[1-1-1]": {"in_quanta_of_2e2_over_h_per_nm_of_width": 6.12, "per_area_of_the_cross_section_per_fOhm_m2": 0.254, "the_bulk's_per_fOhm_m2": 0.318, "over_the_bulk's": 0.801, "quanta_with_the_chemical_potential_shifted_by_eV": {"-0.2": 5.99, "-0.1": 6.98, "+0.1": 5.54, "+0.2": 4.76}, "conductivity_over_the_bulk's_if_all_states_had_one_lifetime": 0.525}}, "density_of_states_at_the_chemical_potential_per_eV_and_atom_of_the_conductor": 0.385, "the_bulk's_density_of_states": 0.257}}, "agreement_on_the_conductance_per_area": {"[010]": {"range_across_methods_as_percent_of_their_mean": 4, "it_is": "above the bulk's in every method"}, "[1-1-1]": {"range_across_methods_as_percent_of_their_mean": 6, "it_is": "below the bulk's in every method"}}, "inside_the_film": {"about": "In r²SCAN. The shares of the conductance along [010] weigh each state by its projections on the atoms' spheres, which favour d orbitals.", "layers": 31, "spacings_of_the_top_layers_in_the_bulk_and_here_A": [[0.583, 0.337], [0.602, 0.559], [0.636, 0.535]], "percent_of_the_conductance_by_layer_from_the_top": [["Al", 0.7], ["Al", 1.5], ["Ru", 13.2], ["Ru", 5.6], ["Al", 0.7], ["Al", 0.4], ["Al", 0.7], ["Ru", 6.8], ["Ru", 6.0], ["Al", 0.7], ["Al", 0.3], ["Al", 0.7], ["Ru", 5.5], ["Ru", 6.3], ["Al", 0.7], ["Al", 0.3], ["Al", 0.7], ["Ru", 6.3], ["Ru", 5.5], ["Al", 0.7], ["Al", 0.3], ["Al", 0.7], ["Ru", 6.0], ["Ru", 6.8], ["Al", 0.7], ["Al", 0.4], ["Al", 0.7], ["Ru", 5.6], ["Ru", 13.2], ["Al", 1.5], ["Al", 0.7]]}, "structure_in_r²SCAN": {"repeat_A": [[3.076, 0.0, 0.0], [1.538, 7.303, 0.0]], "currents'_directions": {"[010]": [1.0, 0.0, 0.0], "[1-1-1]": [0.206, 0.979, 0.0]}, "atoms_A": [["Al", 3.076, 3.743, 7.79], ["Al", 3.076, 6.802, 8.127], ["Ru", 1.538, 2.029, 8.686], ["Ru", 1.538, 5.132, 9.221], ["Al", 3.076, 0.542, 9.969], ["Al", 3.076, 3.226, 10.481], ["Al", 3.076, 5.938, 11.077], ["Ru", 1.538, 1.451, 11.706], ["Ru", 1.538, 4.385, 12.29], ["Al", 1.538, 7.191, 12.921], ["Al", 3.076, 2.593, 13.512], ["Al", 3.076, 5.301, 14.069], ["Ru", 1.538, 0.789, 14.686], ["Ru", 1.538, 3.756, 15.312], ["Al", 1.538, 6.534, 15.914], ["Al", 3.076, 1.943, 16.5], ["Al", 3.076, 4.655, 17.086], ["Ru", 1.538, 0.131, 17.688], ["Ru", 1.538, 3.097, 18.314], ["Al", 1.538, 5.889, 18.931], ["Al", 3.076, 1.294, 19.488], ["Al", 3.076, 3.999, 20.079], ["Ru", 3.076, 6.805, 20.71], ["Ru", 1.538, 2.436, 21.294], ["Al", 1.538, 5.251, 21.923], ["Al", 3.076, 0.661, 22.519], ["Al", 3.076, 3.345, 23.031], ["Ru", 3.076, 6.058, 23.779], ["Ru", 1.538, 1.858, 24.314], ["Al", 1.538, 4.387, 24.873], ["Al", 0.0, 0.144, 25.21]]}, "run_times": ["r²SCAN relaxation of a bulk crystal, in VASP, 4 runs (1 to 5 atoms): 12 to 888 s each on 16 vCPUs (AMD EPYC, Intel Xeon).", "r²SCAN bands of a bulk crystal, in VASP (5 atoms): 6,323 s on 32 vCPUs (AMD EPYC).", "PBEsol relaxation of a bulk crystal, in VASP, 4 runs (1 to 5 atoms): 6 to 304 s each on 16 vCPUs (AMD EPYC, Intel Xeon).", "PBEsol bands of a bulk crystal, in VASP (5 atoms): 2,374 s on 32 vCPUs (AMD EPYC).", "RPBE relaxation of a bulk crystal, in VASP, 4 runs (1 to 5 atoms): 6 to 398 s each on 16 vCPUs (AMD EPYC).", "RPBE bands of a bulk crystal, in VASP (5 atoms): 2,535 s on 32 vCPUs (AMD EPYC).", "PBEsol bands with spin–orbit coupling of a bulk crystal, in VASP (5 atoms): 25,404 s on 32 vCPUs (AMD EPYC).", "PBEsol relaxation of a film, in VASP, 2 runs (31 atoms): 1,481 to 2,160 s each on 32 vCPUs (Intel Xeon).", "r²SCAN relaxation of a film, in VASP (31 atoms): 1,813 s on 32 vCPUs (AMD EPYC).", "r²SCAN single point of a film, in VASP, 2 runs (31 atoms): 2,042 s each on 32 vCPUs (AMD EPYC).", "r²SCAN bands of a film, in VASP (31 atoms): 3,128 s on 32 vCPUs (Intel Xeon).", "r²SCAN single point of a bulk crystal, in VASP, 2 runs (1 to 5 atoms): 20 to 2,534 s each on 16 vCPUs (AMD EPYC, Intel Xeon).", "PBEsol bands of a film, in VASP (31 atoms): 1,932 s on 32 vCPUs (AMD EPYC).", "PBEsol single point of a bulk crystal, in VASP, 2 runs (1 to 5 atoms): 5 to 962 s each on 16 vCPUs (AMD EPYC, Intel Xeon).", "RPBE bands of a film, in VASP (31 atoms): 2,911 s on 32 vCPUs (AMD EPYC).", "RPBE single point of a bulk crystal, in VASP, 2 runs (1 to 5 atoms): 37 to 2,074 s each on 16 vCPUs (AMD EPYC, Intel Xeon).", "PBEsol bands with spin–orbit coupling of a film, in VASP (31 atoms): 9,045 s on 32 vCPUs (AMD EPYC)."]}